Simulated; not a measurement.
{"formula": "GdScO3", "space_group": "Pnma", "property": "each d shell's own U and V, and the gap and moments with them", "method": {"name": "linear response for U and V, starting from the crystal as relaxed in r²SCAN", "program": "dft", "settings": {"element": "Sc"}, "run_in": "PBEsol+U+V", "as_run": ["The DFT code calculated U and V by linear response in PBEsol, in the ground state's magnetic order and with no atom moved, and repeated that until they were self-consistent."], "by_quantity": ["band gap, spin moment of Gd: PBEsol with its own U and V"], "in_general": "U, the repulsion within a d shell, and V, that with the ligands' p shells, come from their occupations' response to shifted levels, self-consistently in PBEsol, on the ground state's structure and magnetic order. A U belongs to its functional and orbitals, here the 2+ ions'. Gaps missed measured ones by 0.7 eV on average. A 3d oxide's valence top can be falsely O p, as in LiCoO₂. The DFT code calculates the states, their responses and each U and V. Our own scripts take means, gaps and orbitals' shares from its outputs, and the middle of any V that it gives only as a range.", "caveats": ["The f shell of Gd gets no U, so a gap that ends in f states comes out too narrow.", "U and V are calculated, but the orbitals on which they act were chosen here partly for giving gaps nearer to some measured ones, perhaps including this crystal's."]}, "notes": ["The DFT code calculated U and V by linear response in PBEsol, in the ground state's magnetic order and with no atom moved, and repeated that until they were self-consistent."], "values": {"mean_U_by_linear_response_in_eV": 4.58, "mean_V_to_the_ligands_by_linear_response_in_eV": 0.85, "band_gap_by_PBEsol+U+V_in_eV": 3.41, "largest_moment_of_an_atom_by_PBEsol+U+V_in_μB": 6.78, "d_share_of_the_valence-band_top_by_PBEsol+U+V_in_%": 1}, "structure": {"cell": {"a": 5.75, "b": 7.944, "c": 5.479}, "sites": [["Gd", "4c", 0.0609, 0.25, 0.4819], ["Sc", "4a", 0, 0, 0], ["O", "4c", 0.4498, 0.25, 0.6221], ["O", "8d", 0.1953, 0.5638, 0.6929]], "relaxed_in": "r²SCAN", "starting_structure": "a measured one from the Crystallography Open Database"}, "notes_on_the_results": {"notes": ["U: Sc 4.58 eV. V: Sc–O 0.85 eV at 2.09 Å and 0.83 eV at 2.12 Å, with 0.88 eV at lengths between.", "The f shell of Gd gets no U, so a gap that ends in f states comes out too narrow. With U and V, Gd has 6.78 μB.", "Raising the d levels of one Sc atom drives electrons out of its shell at 0.182 per eV with the potential held, and at 0.104 once the other electrons have responded. U is roughly the difference of those two rates' reciprocals.", "Occupations of the natural d orbitals, out of 1: Sc, 1.15 electrons, 0.18 × 2, 0.07 × 3 of each spin.", "Band gap: U and V give 3.41 eV, the same U alone gives 3.43 eV, and plain PBEsol gives 3.36 eV.", "Within 0.3 eV of the k-mesh's band edges, the valence band is 89% O p, and the conduction band almost wholly of other orbitals than Sc d and O p. Here d is counted on the 2+ ions' orbitals, and the other orbitals are all the rest, such as s bands and the other cations' empty shells."]}, "run_times": {"this_calculation": ["PBEsol+U+V self-consistent Hubbard parameters by DFPT with ground states and bands (20 atoms, 8 k-points, 4-point q-mesh, spin-polarised): 4.5 min on 16 vCPUs (AMD EPYC)."]}}